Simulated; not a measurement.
{"formula": "La6CuGa", "space_group": "I4/mmm", "property": "electric field gradients and quadrupole couplings", "method": {"name": "r²SCAN", "program": "dft", "known_error": "These runs use the DFT code's usual PAW data, as the ground state did."}, "notes": ["The gradients are for atoms at rest. Vzz is the tensor's principal value of largest size. A coupling is the size of eQVzz/h, for the isotope's tabulated quadrupole moment Q (Stone, IAEA, INDC(NDS)-0833, 2021). A site's number counts its element's sites in the structure's order.", "The gradients are those of the magnetic state, whose order, uneven filling of the orbitals or slight distortion can give a site a gradient or an asymmetry that the structure's symmetry forbids. Where it makes a site's atoms differ, the largest is given. An NQR line leaves out the hyperfine field of that order, which would split it.", "The remaining notes are on the crystal's structure and ground state.", "r²SCAN can give a metal moments that are too large, or that the real one lacks, and can choose the wrong order."], "caution": "Some of these results are doubtful; see the notes after them.", "values": {"sites": {"La1": {"Vzz_1e21_V_per_m2": -3.53, "asymmetry": 0.72, "isotope": "139La", "quadrupole_coupling_size_MHz": 17.6, "highest_NQR_line_MHz": 3.56}, "La2": {"Vzz_1e21_V_per_m2": 7.11, "asymmetry": 0.15, "isotope": "139La", "quadrupole_coupling_size_MHz": 35.4, "highest_NQR_line_MHz": 7.57}, "Cu": {"Vzz_1e21_V_per_m2": -0.28, "asymmetry": 0.75, "Vzz_axis": "along c", "isotope": "63Cu", "quadrupole_coupling_size_MHz": 1.5, "highest_NQR_line_MHz": 0.818}, "Ga": {"Vzz_1e21_V_per_m2": -1.13, "asymmetry": 0.74, "isotope": "69Ga", "quadrupole_coupling_size_MHz": 4.66, "highest_NQR_line_MHz": 2.53}}}, "structure": {"cell": {"a": 5.406, "c": 17.332}, "sites": [["La", "4e", 0, 0, 0.2553], ["La", "8g", 0, 0.5, 0.0985], ["Cu", "2a", 0, 0, 0], ["Ga", "2b", 0, 0, 0.5]], "relaxed_in": "r²SCAN", "starting_structure": "a calculated one from the Alexandria database"}, "ground_state": {"method": "r²SCAN", "program": "dft", "energy_above_hull_meV_per_atom": null, "magnetic_order": "antiferromagnetic"}, "notes_on_the_results": {"notes": ["At Cu, a coarser mesh of k-points changes the gradient by 7%.", "At La1, La2 and Ga, a coarser mesh of k-points may change the gradient by up to a quarter, or by 0.04 × 10²¹ V/m² where it is small.", "The remaining notes are on the crystal's structure and ground state.", "We don't give the energy above the hull, which is in doubt."]}, "run_times": {"this_property": ["r²SCAN single point with electric field gradients (16 atoms, 420 k-points, spin-polarised): 1.9 min on 16 vCPUs (AMD EPYC).", "r²SCAN single point with electric field gradients on a coarser k-mesh as a check (16 atoms, 200 k-points, spin-polarised): 3.2 min on 16 vCPUs (Intel Xeon).", "Together these used 81 vCPU-minutes."]}}